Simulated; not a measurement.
{"material": "amorphous Ga₂Sn₂O₇ on 4H-SiC", "family": "amorphous insulators on GaN and silicon carbide", "design": {"channel": "4H-SiC", "host": "Sn", "guest": "Ga", "share": 0.5, "nitrogen": 0}, "what": "one periodic stack of amorphous Ga₂Sn₂O₇ and 4H-SiC(0001), with two interfaces", "formula": "Ga20Sn20C120H24O82Si120", "method": "Quenched from the melt with the learned potential PET-MAD, and partly relaxed in r²SCAN with the channel's inner planes held. The barriers use this stack's line-up, HSE06 edges for the channel, and dielectric-dependent PBE0 edges for the vibrating glass. The channel is two mirrored halves, whose backs are capped with hydrogen and face each other across a gap.", "check_against_measurements": {"summary": "Barriers for holes were compared with 18 photoemission values from three groups, mostly of simple oxides on GaN. A change of insulator within one group's values was 0.63 eV off, against 1.03 eV for predicting no change, but among the metal oxides alone it was hardly better than predicting no change. Barriers for electrons failed the same check (1.6 eV off, no better than no change), and oxynitrides, the interface's own dipole and the other properties are unchecked.", "properties": {"barrier for holes": {"bar": "missed, with an error in a change of 0.63 eV, where 0.5 was allowed and predicting no change gives 1.03", "least_change_taken_as_resolved": "0.65 eV"}}, "failed": {"barrier for electrons": "an error in a change of 1.63 eV, against a bar of 0.50 and 1.60 for predicting no change"}}, "known_limit": "Against 12 measured cases on GaN and SiC, ten of this method's conduction edges were within about 0.8 eV, as often high as low. MgO's was about 3 eV too low, and that of an oxide of Al and Ti 1.5 eV too high. So a change in the barrier for electrons between insulators was no better than predicting none.", "caveats": ["By our own rule, a cell is partly crystallised if its cations' strongest Bragg peak is over half a perfect crystal's. Glassy ones have 0.15 to 0.4 of it, and some lie between.", "The hybrid's gaps of these glasses can miss those of real films by about 2 eV either way. Silica's is 9.9 eV against a measured 8.9 (Afanas'ev and Stesmans, 2000), and MgO's barriers on GaN are 2.3 eV for holes and 0.1 for electrons, against a measured 1.2 and 2.8 (Supardan and colleagues, 2019)."], "quench_ps": 14.1, "partly_crystallised": false, "strongest_bragg_peak_of_the_cations": 0.254, "barriers_ev": {"electrons": -1.995, "holes": 2.235}, "r2scan_gap_at_one_k_point_ev": 0.582, "largest_force_left_ev_angstrom": 0.074, "structure_from_learned_potential": {"lattice_angstrom": [[9.228, 5.328, 0.0], [-9.228, 5.328, 0.0], [0.0, 0.0, 45.371]], "sites_fractional": [["Si", 0.9995, 0.5053, 0.6047], ["Si", 0.1677, 0.8365, 0.6055], ["Si", 0.0039, 0.0072, 0.6028], ["Si", 0.1667, 0.3365, 0.6034], ["Si", 0.3328, 0.6686, 0.6051], ["Si", 0.3322, 0.1723, 0.6051], ["Si", 0.4978, 0.5029, 0.6062], ["Si", 0.6729, 0.8393, 0.6063], ["Si", 0.5001, 0.005, 0.6047], ["Si", 0.6667, 0.3383, 0.6037], ["Si", 0.8328, 0.6713, 0.6052], ["Si", 0.8324, 0.1722, 0.6019], ["C", 0.1669, 0.6695, 0.5905], ["C", 0.3328, 0.0037, 0.591], ["C", 0.1688, 0.1719, 0.5888], ["C", 0.3343, 0.504, 0.5902], ["C", 0.5027, 0.837, 0.592], ["C", 0.5009, 0.3382, 0.5906], ["C", 0.6661, 0.67, 0.5916], ["C", 0.8337, 0.0043, 0.5897], ["C", 0.665, 0.1711, 0.5896], ["C", 0.8336, 0.5049, 0.5906], ["C", 0.0004, 0.8357, 0.5909], ["C", 0.0003, 0.3393, 0.59], ["Si", 0.1667, 0.667, 0.549], ["Si", 0.3329, 0.0006, 0.5493], ["Si", 0.1674, 0.1676, 0.5483], ["Si", 0.3339, 0.5007, 0.549], ["Si", 0.5007, 0.8337, 0.5496], ["Si", 0.4999, 0.3343, 0.5491], ["Si", 0.6662, 0.6671, 0.5495], ["Si", 0.8329, 0.0002, 0.5485], ["Si", 0.6657, 0.1672, 0.5483], ["Si", 0.8334, 0.5011, 0.5488], ["Si", 0.0001, 0.8333, 0.5491], ["Si", 0.0005, 0.3348, 0.5485], ["C", 0.1667, 0.5, 0.5348], ["C", 0.3333, 0.8333, 0.5348], ["C", 0.1667, 1.0, 0.5348], ["C", 0.3333, 0.3333, 0.5348], ["C", 0.5, 0.6667, 0.5348], ["C", 0.5, 0.1667, 0.5348], ["C", 0.6667, 0.5, 0.5348], ["C", 0.8333, 0.8333, 0.5348], ["C", 0.6667, 1.0, 0.5348], ["C", 0.8333, 0.3333, 0.5348], ["C", 0.0, 0.6667, 0.5348], ["C", 0.0, 0.1667, 0.5348], ["Si", 0.1667, 0.5, 0.493], ["Si", 0.3333, 0.8333, 0.493], ["Si", 0.1667, 1.0, 0.493], ["Si", 0.3333, 0.3333, 0.493], ["Si", 0.5, 0.6667, 0.493], ["Si", 0.5, 0.1667, 0.493], ["Si", 0.6667, 0.5, 0.493], ["Si", 0.8333, 0.8333, 0.493], ["Si", 0.6667, 1.0, 0.493], ["Si", 0.8333, 0.3333, 0.493], ["Si", 0.0, 0.6667, 0.493], ["Si", 0.0, 0.1667, 0.493], ["C", 0.1667, 0.6667, 0.4791], ["C", 0.3333, 0.0, 0.4791], ["C", 0.1667, 0.1667, 0.4791], ["C", 0.3333, 0.5, 0.4791], ["C", 0.5, 0.8333, 0.4791], ["C", 0.5, 0.3333, 0.4791], ["C", 0.6667, 0.6667, 0.4791], ["C", 0.8333, 0.0, 0.4791], ["C", 0.6667, 0.1667, 0.4791], ["C", 0.8333, 0.5, 0.4791], ["C", 0.0, 0.8333, 0.4791], ["C", 0.0, 0.3333, 0.4791], ["Si", 0.1667, 0.6667, 0.4375], ["Si", 0.3333, 0.0, 0.4375], ["Si", 0.1667, 0.1667, 0.4375], ["Si", 0.3333, 0.5, 0.4375], ["Si", 0.5, 0.8333, 0.4375], ["Si", 0.5, 0.3333, 0.4375], ["Si", 0.6667, 0.6667, 0.4375], ["Si", 0.8333, 0.0, 0.4375], ["Si", 0.6667, 0.1667, 0.4375], ["Si", 0.8333, 0.5, 0.4375], ["Si", 0.0, 0.8333, 0.4375], ["Si", 0.0, 0.3333, 0.4375], ["C", 1.0, 0.5, 0.4238], ["C", 0.1667, 0.8333, 0.4238], ["C", 0.0, 0.0, 0.4238], ["C", 0.1667, 0.3333, 0.4238], ["C", 0.3333, 0.6667, 0.4238], ["C", 0.3333, 0.1667, 0.4238], ["C", 0.5, 0.5, 0.4238], ["C", 0.6667, 0.8333, 0.4238], ["C", 0.5, 1.0, 0.4238], ["C", 0.6667, 0.3333, 0.4238], ["C", 0.8333, 0.6667, 0.4238], ["C", 0.8333, 0.1667, 0.4238], ["Si", 1.0, 0.5, 0.382], ["Si", 0.1667, 0.8333, 0.382], ["Si", 0.0, 0.0, 0.382], ["Si", 0.1667, 0.3333, 0.382], ["Si", 0.3333, 0.6667, 0.382], ["Si", 0.3333, 0.1667, 0.382], ["Si", 0.5, 0.5, 0.382], ["Si", 0.6667, 0.8333, 0.382], ["Si", 0.5, 1.0, 0.382], ["Si", 0.6667, 0.3333, 0.382], ["Si", 0.8333, 0.6667, 0.382], ["Si", 0.8333, 0.1667, 0.382], ["C", 0.1667, 0.6667, 0.3681], ["C", 0.3333, 0.0, 0.3681], ["C", 0.1667, 0.1667, 0.3681], ["C", 0.3333, 0.5, 0.3681], ["C", 0.5, 0.8333, 0.3681], ["C", 0.5, 0.3333, 0.3681], ["C", 0.6667, 0.6667, 0.3681], ["C", 0.8333, 0.0, 0.3681], ["C", 0.6667, 0.1667, 0.3681], ["C", 0.8333, 0.5, 0.3681], ["C", 0.0, 0.8333, 0.3681], ["C", 0.0, 0.3333, 0.3681], ["H", 0.1667, 0.6667, 0.3445], ["H", 0.3333, 0.0, 0.3445], ["H", 0.1667, 0.1667, 0.3445], ["H", 0.3333, 0.5, 0.3445], ["H", 0.5, 0.8333, 0.3445], ["H", 0.5, 0.3333, 0.3445], ["H", 0.6667, 0.6667, 0.3445], ["H", 0.8333, 0.0, 0.3445], ["H", 0.6667, 0.1667, 0.3445], ["H", 0.8333, 0.5, 0.3445], ["H", 0.0, 0.8333, 0.3445], ["H", 0.0, 0.3333, 0.3445], ["Si", 0.9963, 0.4965, 0.9993], ["Si", 0.1613, 0.8281, 0.0004], ["Si", 0.9995, 0.9995, 0.0015], ["Si", 0.164, 0.3298, 0.0011], ["Si", 0.3295, 0.6657, 0.0004], ["Si", 0.3294, 0.1639, 0.9981], ["Si", 0.4966, 0.501, 0.9996], ["Si", 0.6664, 0.8352, 0.0001], ["Si", 0.4935, 0.9964, 0.0001], ["Si", 0.6618, 0.3346, 0.9981], ["Si", 0.8304, 0.6647, 0.0003], ["Si", 0.8306, 0.165, 0.0001], ["C", 0.1629, 0.663, 0.0142], ["C", 0.3289, 0.9977, 0.0135], ["C", 0.1672, 0.1657, 0.0145], ["C", 0.3312, 0.5, 0.0138], ["C", 0.4976, 0.8324, 0.0139], ["C", 0.4955, 0.3328, 0.0129], ["C", 0.6639, 0.6666, 0.0136], ["C", 0.8315, 0.0001, 0.0145], ["C", 0.6623, 0.1658, 0.0126], ["C", 0.8304, 0.4972, 0.0136], ["C", 0.9972, 0.8306, 0.0144], ["C", 0.9967, 0.3311, 0.0139], ["Si", 0.1658, 0.6658, 0.0555], ["Si", 0.3325, 0.9999, 0.0552], ["Si", 0.1675, 0.1666, 0.0555], ["Si", 0.3333, 0.5002, 0.0554], ["Si", 0.4996, 0.8333, 0.0554], ["Si", 0.4991, 0.3332, 0.0548], ["Si", 0.6662, 0.6666, 0.0552], ["Si", 0.8329, 0.0001, 0.0556], ["Si", 0.6659, 0.1668, 0.0548], ["Si", 0.8327, 0.4992, 0.0551], ["Si", 0.9996, 0.8326, 0.0556], ["Si", 0.9992, 0.3329, 0.0554], ["C", 0.1667, 0.5, 0.0692], ["C", 0.3333, 0.8333, 0.0692], ["C", 0.1667, 1.0, 0.0692], ["C", 0.3333, 0.3333, 0.0692], ["C", 0.5, 0.6667, 0.0692], ["C", 0.5, 0.1667, 0.0692], ["C", 0.6667, 0.5, 0.0692], ["C", 0.8333, 0.8333, 0.0692], ["C", 0.6667, 1.0, 0.0692], ["C", 0.8333, 0.3333, 0.0692], ["C", 0.0, 0.6667, 0.0692], ["C", 0.0, 0.1667, 0.0692], ["Si", 0.1667, 0.5, 0.111], ["Si", 0.3333, 0.8333, 0.111], ["Si", 0.1667, 1.0, 0.111], ["Si", 0.3333, 0.3333, 0.111], ["Si", 0.5, 0.6667, 0.111], ["Si", 0.5, 0.1667, 0.111], ["Si", 0.6667, 0.5, 0.111], ["Si", 0.8333, 0.8333, 0.111], ["Si", 0.6667, 1.0, 0.111], ["Si", 0.8333, 0.3333, 0.111], ["Si", 0.0, 0.6667, 0.111], ["Si", 0.0, 0.1667, 0.111], ["C", 0.1667, 0.6667, 0.1249], ["C", 0.3333, 0.0, 0.1249], ["C", 0.1667, 0.1667, 0.1249], ["C", 0.3333, 0.5, 0.1249], ["C", 0.5, 0.8333, 0.1249], ["C", 0.5, 0.3333, 0.1249], ["C", 0.6667, 0.6667, 0.1249], ["C", 0.8333, 0.0, 0.1249], ["C", 0.6667, 0.1667, 0.1249], ["C", 0.8333, 0.5, 0.1249], ["C", 0.0, 0.8333, 0.1249], ["C", 0.0, 0.3333, 0.1249], ["Si", 0.1667, 0.6667, 0.1665], ["Si", 0.3333, 0.0, 0.1665], ["Si", 0.1667, 0.1667, 0.1665], ["Si", 0.3333, 0.5, 0.1665], ["Si", 0.5, 0.8333, 0.1665], ["Si", 0.5, 0.3333, 0.1665], ["Si", 0.6667, 0.6667, 0.1665], ["Si", 0.8333, 0.0, 0.1665], ["Si", 0.6667, 0.1667, 0.1665], ["Si", 0.8333, 0.5, 0.1665], ["Si", 0.0, 0.8333, 0.1665], ["Si", 0.0, 0.3333, 0.1665], ["C", 1.0, 0.5, 0.1802], ["C", 0.1667, 0.8333, 0.1802], ["C", 0.0, 0.0, 0.1802], ["C", 0.1667, 0.3333, 0.1802], ["C", 0.3333, 0.6667, 0.1802], ["C", 0.3333, 0.1667, 0.1802], ["C", 0.5, 0.5, 0.1802], ["C", 0.6667, 0.8333, 0.1802], ["C", 0.5, 1.0, 0.1802], ["C", 0.6667, 0.3333, 0.1802], ["C", 0.8333, 0.6667, 0.1802], ["C", 0.8333, 0.1667, 0.1802], ["Si", 1.0, 0.5, 0.222], ["Si", 0.1667, 0.8333, 0.222], ["Si", 0.0, 0.0, 0.222], ["Si", 0.1667, 0.3333, 0.222], ["Si", 0.3333, 0.6667, 0.222], ["Si", 0.3333, 0.1667, 0.222], ["Si", 0.5, 0.5, 0.222], ["Si", 0.6667, 0.8333, 0.222], ["Si", 0.5, 1.0, 0.222], ["Si", 0.6667, 0.3333, 0.222], ["Si", 0.8333, 0.6667, 0.222], ["Si", 0.8333, 0.1667, 0.222], ["C", 0.1667, 0.6667, 0.2359], ["C", 0.3333, 0.0, 0.2359], ["C", 0.1667, 0.1667, 0.2359], ["C", 0.3333, 0.5, 0.2359], ["C", 0.5, 0.8333, 0.2359], ["C", 0.5, 0.3333, 0.2359], ["C", 0.6667, 0.6667, 0.2359], ["C", 0.8333, 0.0, 0.2359], ["C", 0.6667, 0.1667, 0.2359], ["C", 0.8333, 0.5, 0.2359], ["C", 0.0, 0.8333, 0.2359], ["C", 0.0, 0.3333, 0.2359], ["H", 0.1667, 0.6667, 0.2595], ["H", 0.3333, 0.0, 0.2595], ["H", 0.1667, 0.1667, 0.2595], ["H", 0.3333, 0.5, 0.2595], ["H", 0.5, 0.8333, 0.2595], ["H", 0.5, 0.3333, 0.2595], ["H", 0.6667, 0.6667, 0.2595], ["H", 0.8333, 0.0, 0.2595], ["H", 0.6667, 0.1667, 0.2595], ["H", 0.8333, 0.5, 0.2595], ["H", 0.0, 0.8333, 0.2595], ["H", 0.0, 0.3333, 0.2595], ["O", 0.1688, 0.8294, 0.6413], ["Sn", 0.4106, 0.6556, 0.7191], ["O", 0.9986, 0.7853, 0.8051], ["O", 0.6677, 0.8422, 0.9641], ["O", 0.3769, 0.6604, 0.8096], ["O", 0.6769, 0.1643, 0.7501], ["O", 0.8154, 0.562, 0.8341], ["O", 0.9947, 0.5183, 0.6415], ["O", 0.2925, 0.76, 0.7044], ["O", 0.629, 0.1316, 0.9188], ["O", 0.3261, 0.6659, 0.6411], ["O", 0.3739, 0.416, 0.7804], ["O", 0.0622, 0.4916, 0.8521], ["Ga", 0.458, 0.1452, 0.9351], ["O", 0.5011, 0.2892, 0.815], ["Sn", 0.0376, 0.6383, 0.8241], ["O", 0.8778, 0.9191, 0.6919], ["O", 0.7034, 0.8544, 0.6424], ["Ga", 0.0843, 0.3362, 0.843], ["O", 0.5855, 0.7988, 0.6975], ["O", 0.7389, 0.9383, 0.8972], ["Sn", 0.6737, 0.9887, 0.9367], ["O", 0.7443, 0.9009, 0.8043], ["O", 0.5043, 0.0141, 0.6406], ["Sn", 0.898, 0.072, 0.6635], ["Sn", 0.0713, 0.6074, 0.7432], ["Ga", 0.0423, 0.0397, 0.7184], ["O", 0.1371, 0.6955, 0.9139], ["O", 0.7639, 0.1129, 0.6896], ["O", 0.5884, 0.9504, 0.8435], ["O", 0.7353, 0.6135, 0.6984], ["Ga", 0.9335, 0.0331, 0.8794], ["Ga", 0.6836, 0.3697, 0.8307], ["O", 0.5897, 0.3634, 0.7533], ["Ga", 0.8244, 0.8896, 0.7668], ["O", 0.1668, 0.2361, 0.7408], ["O", 0.9789, 0.389, 0.7311], ["Sn", 0.2965, 0.2717, 0.812], ["O", 0.5336, 0.314, 0.9116], ["Ga", 0.7178, 0.7553, 0.6771], ["O", 0.3252, 0.1534, 0.962], ["Sn", 0.5413, 0.1796, 0.7794], ["O", 0.831, 0.1664, 0.9634], ["Ga", 0.9699, 0.6723, 0.9383], ["O", 0.5142, 0.5627, 0.9081], ["O", 0.1894, 0.8211, 0.7547], ["Sn", 0.7966, 0.7487, 0.8241], ["Ga", 0.1626, 0.5783, 0.8874], ["O", 0.7291, 0.249, 0.8082], ["Sn", 0.5549, 0.8098, 0.8756], ["O", 0.1635, 0.9862, 0.7005], ["Sn", 0.5261, 0.8514, 0.798], ["O", 0.3282, 0.6708, 0.9639], ["O", 0.8243, 0.6556, 0.9647], ["Sn", 0.1805, 0.6805, 0.6653], ["O", 0.1967, 0.0644, 0.8119], ["O", 0.6974, 0.2705, 0.8628], ["O", 0.162, 0.7685, 0.8567], ["O", 0.508, 0.5465, 0.7331], ["Ga", 0.3073, 0.8229, 0.9381], ["O", 0.9941, 0.489, 0.963], ["O", 0.0001, 0.8443, 0.9189], ["O", 0.0118, 0.0188, 0.6379], ["Sn", 0.3853, 0.3244, 0.7398], ["Ga", 0.4291, 0.5136, 0.8702], ["O", 0.1617, 0.3358, 0.6389], ["Ga", 0.6961, 0.5705, 0.7422], ["O", 0.7294, 0.3448, 0.6944], ["O", 0.8308, 0.0225, 0.7421], ["O", 0.8243, 0.177, 0.6379], ["O", 0.4731, 0.8094, 0.9187], ["O", 0.4873, 0.4999, 0.6422], ["Ga", 0.7844, 0.3433, 0.7331], ["O", 0.6021, 0.6668, 0.8512], ["O", 0.4947, 0.5137, 0.9628], ["Sn", 0.6327, 0.1675, 0.6676], ["O", 0.7972, 0.5415, 0.9153], ["Ga", 0.1422, 0.9382, 0.7807], ["O", 0.8563, 0.5346, 0.747], ["O", 0.4502, 0.9843, 0.7964], ["O", 0.3331, 0.187, 0.6403], ["O", 0.404, 0.2905, 0.6977], ["Sn", 0.3134, 0.3361, 0.665], ["Ga", 0.0738, 0.0418, 0.931], ["Sn", 0.0244, 0.3324, 0.9379], ["O", 0.2694, 0.4808, 0.6933], ["O", 0.504, 0.0449, 0.7038], ["O", 0.1386, 0.0803, 0.8899], ["O", 0.6444, 0.3377, 0.9625], ["Ga", 0.1134, 0.345, 0.7174], ["O", 0.0676, 0.1966, 0.6899], ["Ga", 0.7365, 0.1415, 0.8407], ["O", 0.3204, 0.9767, 0.9139], ["Sn", 0.8292, 0.5293, 0.6709], ["O", 0.9395, 0.3817, 0.9046], ["O", 0.1297, 0.3271, 0.8052], ["Sn", 0.737, 0.3368, 0.9043], ["Sn", 0.1384, 0.8923, 0.8852], ["O", 0.9981, 0.0004, 0.9667], ["O", 0.4821, 0.9861, 0.9634], ["O", 0.0832, 0.5609, 0.789], ["Sn", 0.6503, 0.9889, 0.7236], ["O", 0.8221, 0.6664, 0.6418], ["O", 0.2398, 0.5566, 0.7473], ["Sn", 0.3036, 0.957, 0.72], ["O", 0.9749, 0.1386, 0.9179], ["O", 0.214, 0.477, 0.9157], ["Ga", 0.3956, 0.5888, 0.9351], ["O", 0.3479, 0.1106, 0.7553], ["O", 0.1649, 0.3271, 0.9655], ["Ga", 0.2489, 0.5095, 0.7866], ["O", 0.3536, 0.6419, 0.8711], ["O", 0.7348, 0.6927, 0.7755], ["O", 0.0104, 0.9431, 0.7555], ["O", 0.6798, 0.3438, 0.6406], ["O", 0.5147, 0.8295, 0.7521], ["O", 0.9167, 0.1664, 0.8535], ["O", 0.0185, 0.6188, 0.695], ["Ga", 0.6188, 0.4879, 0.9355], ["O", 0.155, 0.8095, 0.9645], ["O", 0.2791, 0.3525, 0.8526], ["O", 0.9191, 0.8746, 0.858]]}, "structure_after_r2scan": {"lattice_angstrom": [[9.228, 5.328, 0.0], [-9.228, 5.328, 0.0], [0.0, 0.0, 45.371]], "sites_fractional": [["Si", 0.0005, 0.5028, 0.604], ["Si", 0.1687, 0.8342, 0.6051], ["Si", 0.006, 0.0044, 0.6022], ["Si", 0.1681, 0.3336, 0.6036], ["Si", 0.3339, 0.6659, 0.6047], ["Si", 0.3338, 0.1691, 0.6043], ["Si", 0.4994, 0.5005, 0.6058], ["Si", 0.6743, 0.837, 0.6059], ["Si", 0.5007, 0.002, 0.6044], ["Si", 0.6678, 0.3354, 0.6036], ["Si", 0.8331, 0.6687, 0.605], ["Si", 0.8335, 0.1692, 0.602], ["C", 0.168, 0.6674, 0.5904], ["C", 0.3339, 0.001, 0.5909], ["C", 0.17, 0.1698, 0.5887], ["C", 0.3351, 0.5014, 0.5904], ["C", 0.5036, 0.8346, 0.5921], ["C", 0.5024, 0.3361, 0.5906], ["C", 0.6669, 0.6679, 0.5916], ["C", 0.8354, 0.0025, 0.5898], ["C", 0.6663, 0.1685, 0.5898], ["C", 0.8342, 0.5027, 0.5908], ["C", 0.0009, 0.8328, 0.5908], ["C", 0.0012, 0.3365, 0.5904], ["Si", 0.1669, 0.6666, 0.5488], ["Si", 0.3331, 0.0, 0.549], ["Si", 0.1677, 0.1674, 0.5481], ["Si", 0.3339, 0.5002, 0.5489], ["Si", 0.5008, 0.8333, 0.5494], ["Si", 0.5003, 0.3339, 0.5489], ["Si", 0.6663, 0.6667, 0.5493], ["Si", 0.8332, 1.0, 0.5484], ["Si", 0.6659, 0.1668, 0.5483], ["Si", 0.8334, 0.5007, 0.5487], ["Si", 0.0002, 0.8327, 0.5489], ["Si", 0.0007, 0.3342, 0.5485], ["C", 0.1667, 0.5, 0.5348], ["C", 0.3333, 0.8333, 0.5348], ["C", 0.1667, 1.0, 0.5348], ["C", 0.3333, 0.3333, 0.5348], ["C", 0.5, 0.6667, 0.5348], ["C", 0.5, 0.1667, 0.5348], ["C", 0.6667, 0.5, 0.5348], ["C", 0.8333, 0.8333, 0.5348], ["C", 0.6667, 1.0, 0.5348], ["C", 0.8333, 0.3333, 0.5348], ["C", 0.0, 0.6667, 0.5348], ["C", 0.0, 0.1667, 0.5348], ["Si", 0.1667, 0.5, 0.493], ["Si", 0.3333, 0.8333, 0.493], ["Si", 0.1667, 1.0, 0.493], ["Si", 0.3333, 0.3333, 0.493], ["Si", 0.5, 0.6667, 0.493], ["Si", 0.5, 0.1667, 0.493], ["Si", 0.6667, 0.5, 0.493], ["Si", 0.8333, 0.8333, 0.493], ["Si", 0.6667, 1.0, 0.493], ["Si", 0.8333, 0.3333, 0.493], ["Si", 0.0, 0.6667, 0.493], ["Si", 0.0, 0.1667, 0.493], ["C", 0.1667, 0.6667, 0.4791], ["C", 0.3333, 0.0, 0.4791], ["C", 0.1667, 0.1667, 0.4791], ["C", 0.3333, 0.5, 0.4791], ["C", 0.5, 0.8333, 0.4791], ["C", 0.5, 0.3333, 0.4791], ["C", 0.6667, 0.6667, 0.4791], ["C", 0.8333, 0.0, 0.4791], ["C", 0.6667, 0.1667, 0.4791], ["C", 0.8333, 0.5, 0.4791], ["C", 0.0, 0.8333, 0.4791], ["C", 0.0, 0.3333, 0.4791], ["Si", 0.1667, 0.6667, 0.4375], ["Si", 0.3333, 0.0, 0.4375], ["Si", 0.1667, 0.1667, 0.4375], ["Si", 0.3333, 0.5, 0.4375], ["Si", 0.5, 0.8333, 0.4375], ["Si", 0.5, 0.3333, 0.4375], ["Si", 0.6667, 0.6667, 0.4375], ["Si", 0.8333, 0.0, 0.4375], ["Si", 0.6667, 0.1667, 0.4375], ["Si", 0.8333, 0.5, 0.4375], ["Si", 0.0, 0.8333, 0.4375], ["Si", 0.0, 0.3333, 0.4375], ["C", 1.0, 0.5, 0.4238], ["C", 0.1667, 0.8333, 0.4238], ["C", 0.0, 0.0, 0.4238], ["C", 0.1667, 0.3333, 0.4238], ["C", 0.3333, 0.6667, 0.4238], ["C", 0.3333, 0.1667, 0.4238], ["C", 0.5, 0.5, 0.4238], ["C", 0.6667, 0.8333, 0.4238], ["C", 0.5, 1.0, 0.4238], ["C", 0.6667, 0.3333, 0.4238], ["C", 0.8333, 0.6667, 0.4238], ["C", 0.8333, 0.1667, 0.4238], ["Si", 1.0, 0.5, 0.382], ["Si", 0.1667, 0.8333, 0.382], ["Si", 0.0, 0.0, 0.382], ["Si", 0.1667, 0.3333, 0.382], ["Si", 0.3333, 0.6667, 0.382], ["Si", 0.3333, 0.1667, 0.382], ["Si", 0.5, 0.5, 0.382], ["Si", 0.6667, 0.8333, 0.382], ["Si", 0.5, 1.0, 0.382], ["Si", 0.6667, 0.3333, 0.382], ["Si", 0.8333, 0.6667, 0.382], ["Si", 0.8333, 0.1667, 0.382], ["C", 0.1667, 0.6667, 0.3681], ["C", 0.3333, 0.0, 0.3681], ["C", 0.1667, 0.1667, 0.3681], ["C", 0.3333, 0.5, 0.3681], ["C", 0.5, 0.8333, 0.3681], ["C", 0.5, 0.3333, 0.3681], ["C", 0.6667, 0.6667, 0.3681], ["C", 0.8333, 0.0, 0.3681], ["C", 0.6667, 0.1667, 0.3681], ["C", 0.8333, 0.5, 0.3681], ["C", 0.0, 0.8333, 0.3681], ["C", 0.0, 0.3333, 0.3681], ["H", 0.1667, 0.6667, 0.3445], ["H", 0.3333, 0.0, 0.3445], ["H", 0.1667, 0.1667, 0.3445], ["H", 0.3333, 0.5, 0.3445], ["H", 0.5, 0.8333, 0.3445], ["H", 0.5, 0.3333, 0.3445], ["H", 0.6667, 0.6667, 0.3445], ["H", 0.8333, 0.0, 0.3445], ["H", 0.6667, 0.1667, 0.3445], ["H", 0.8333, 0.5, 0.3445], ["H", 0.0, 0.8333, 0.3445], ["H", 0.0, 0.3333, 0.3445], ["Si", 0.9971, 0.4961, 0.9989], ["Si", 0.1624, 0.8264, 0.0002], ["Si", 0.9988, 0.9984, 0.0009], ["Si", 0.168, 0.3331, 0.0008], ["Si", 0.3319, 0.6652, 0.0001], ["Si", 0.3277, 0.162, 0.9979], ["Si", 0.4982, 0.4983, 0.0009], ["Si", 0.6665, 0.8339, 0.0001], ["Si", 0.4945, 0.9955, 0.0004], ["Si", 0.662, 0.3322, 0.9985], ["Si", 0.8298, 0.6632, 0.0001], ["Si", 0.8324, 0.1637, 0.9999], ["C", 0.1642, 0.6617, 0.0138], ["C", 0.3291, 0.9971, 0.0131], ["C", 0.1668, 0.1662, 0.0137], ["C", 0.3333, 0.5001, 0.014], ["C", 0.498, 0.8316, 0.0138], ["C", 0.4953, 0.3295, 0.0131], ["C", 0.6648, 0.6656, 0.0136], ["C", 0.8319, 0.9989, 0.0143], ["C", 0.664, 0.1647, 0.0123], ["C", 0.831, 0.4963, 0.0133], ["C", 0.9977, 0.8297, 0.0137], ["C", 0.9987, 0.3309, 0.0131], ["Si", 0.1661, 0.6655, 0.0554], ["Si", 0.3324, 0.9997, 0.0551], ["Si", 0.1674, 0.1667, 0.0554], ["Si", 0.3335, 0.5003, 0.0557], ["Si", 0.4995, 0.833, 0.0555], ["Si", 0.4988, 0.3322, 0.0551], ["Si", 0.6666, 0.6667, 0.0554], ["Si", 0.8329, 0.9999, 0.0556], ["Si", 0.6663, 0.1665, 0.0549], ["Si", 0.833, 0.4991, 0.0551], ["Si", 0.9996, 0.8323, 0.0554], ["Si", 0.9995, 0.3328, 0.0553], ["C", 0.1667, 0.5, 0.0692], ["C", 0.3333, 0.8333, 0.0692], ["C", 0.1667, 1.0, 0.0692], ["C", 0.3333, 0.3333, 0.0692], ["C", 0.5, 0.6667, 0.0692], ["C", 0.5, 0.1667, 0.0692], ["C", 0.6667, 0.5, 0.0692], ["C", 0.8333, 0.8333, 0.0692], ["C", 0.6667, 1.0, 0.0692], ["C", 0.8333, 0.3333, 0.0692], ["C", 0.0, 0.6667, 0.0692], ["C", 0.0, 0.1667, 0.0692], ["Si", 0.1667, 0.5, 0.111], ["Si", 0.3333, 0.8333, 0.111], ["Si", 0.1667, 1.0, 0.111], ["Si", 0.3333, 0.3333, 0.111], ["Si", 0.5, 0.6667, 0.111], ["Si", 0.5, 0.1667, 0.111], ["Si", 0.6667, 0.5, 0.111], ["Si", 0.8333, 0.8333, 0.111], ["Si", 0.6667, 1.0, 0.111], ["Si", 0.8333, 0.3333, 0.111], ["Si", 0.0, 0.6667, 0.111], ["Si", 0.0, 0.1667, 0.111], ["C", 0.1667, 0.6667, 0.1249], ["C", 0.3333, 0.0, 0.1249], ["C", 0.1667, 0.1667, 0.1249], ["C", 0.3333, 0.5, 0.1249], ["C", 0.5, 0.8333, 0.1249], ["C", 0.5, 0.3333, 0.1249], ["C", 0.6667, 0.6667, 0.1249], ["C", 0.8333, 0.0, 0.1249], ["C", 0.6667, 0.1667, 0.1249], ["C", 0.8333, 0.5, 0.1249], ["C", 0.0, 0.8333, 0.1249], ["C", 0.0, 0.3333, 0.1249], ["Si", 0.1667, 0.6667, 0.1665], ["Si", 0.3333, 0.0, 0.1665], ["Si", 0.1667, 0.1667, 0.1665], ["Si", 0.3333, 0.5, 0.1665], ["Si", 0.5, 0.8333, 0.1665], ["Si", 0.5, 0.3333, 0.1665], ["Si", 0.6667, 0.6667, 0.1665], ["Si", 0.8333, 0.0, 0.1665], ["Si", 0.6667, 0.1667, 0.1665], ["Si", 0.8333, 0.5, 0.1665], ["Si", 0.0, 0.8333, 0.1665], ["Si", 0.0, 0.3333, 0.1665], ["C", 1.0, 0.5, 0.1802], ["C", 0.1667, 0.8333, 0.1802], ["C", 0.0, 0.0, 0.1802], ["C", 0.1667, 0.3333, 0.1802], ["C", 0.3333, 0.6667, 0.1802], ["C", 0.3333, 0.1667, 0.1802], ["C", 0.5, 0.5, 0.1802], ["C", 0.6667, 0.8333, 0.1802], ["C", 0.5, 1.0, 0.1802], ["C", 0.6667, 0.3333, 0.1802], ["C", 0.8333, 0.6667, 0.1802], ["C", 0.8333, 0.1667, 0.1802], ["Si", 1.0, 0.5, 0.222], ["Si", 0.1667, 0.8333, 0.222], ["Si", 0.0, 0.0, 0.222], ["Si", 0.1667, 0.3333, 0.222], ["Si", 0.3333, 0.6667, 0.222], ["Si", 0.3333, 0.1667, 0.222], ["Si", 0.5, 0.5, 0.222], ["Si", 0.6667, 0.8333, 0.222], ["Si", 0.5, 1.0, 0.222], ["Si", 0.6667, 0.3333, 0.222], ["Si", 0.8333, 0.6667, 0.222], ["Si", 0.8333, 0.1667, 0.222], ["C", 0.1667, 0.6667, 0.2359], ["C", 0.3333, 0.0, 0.2359], ["C", 0.1667, 0.1667, 0.2359], ["C", 0.3333, 0.5, 0.2359], ["C", 0.5, 0.8333, 0.2359], ["C", 0.5, 0.3333, 0.2359], ["C", 0.6667, 0.6667, 0.2359], ["C", 0.8333, 0.0, 0.2359], ["C", 0.6667, 0.1667, 0.2359], ["C", 0.8333, 0.5, 0.2359], ["C", 0.0, 0.8333, 0.2359], ["C", 0.0, 0.3333, 0.2359], ["H", 0.1667, 0.6667, 0.2595], ["H", 0.3333, 0.0, 0.2595], ["H", 0.1667, 0.1667, 0.2595], ["H", 0.3333, 0.5, 0.2595], ["H", 0.5, 0.8333, 0.2595], ["H", 0.5, 0.3333, 0.2595], ["H", 0.6667, 0.6667, 0.2595], ["H", 0.8333, 0.0, 0.2595], ["H", 0.6667, 0.1667, 0.2595], ["H", 0.8333, 0.5, 0.2595], ["H", 0.0, 0.8333, 0.2595], ["H", 0.0, 0.3333, 0.2595], ["O", 0.1697, 0.8258, 0.641], ["Sn", 0.4191, 0.6406, 0.7189], ["O", 0.0089, 0.778, 0.8059], ["O", 0.6676, 0.8405, 0.9642], ["O", 0.3922, 0.6473, 0.8093], ["O", 0.6895, 0.1509, 0.7499], ["O", 0.8242, 0.5518, 0.8341], ["O", 0.9969, 0.5148, 0.6413], ["O", 0.2983, 0.7455, 0.7043], ["O", 0.6313, 0.1341, 0.9196], ["O", 0.3266, 0.6599, 0.641], ["O", 0.3808, 0.4015, 0.7799], ["O", 0.0752, 0.4855, 0.8522], ["Ga", 0.4626, 0.1467, 0.9353], ["O", 0.5108, 0.2784, 0.814], ["Sn", 0.0466, 0.6278, 0.824], ["O", 0.8831, 0.9019, 0.6911], ["O", 0.7088, 0.8507, 0.6422], ["Ga", 0.0982, 0.3297, 0.8442], ["O", 0.5936, 0.7823, 0.6973], ["O", 0.7551, 0.9444, 0.899], ["Sn", 0.6708, 0.9868, 0.9374], ["O", 0.7558, 0.8812, 0.804], ["O", 0.5053, 0.0083, 0.6406], ["Sn", 0.8992, 0.0564, 0.6629], ["Sn", 0.0814, 0.5949, 0.7422], ["Ga", 0.0494, 0.0205, 0.7167], ["O", 0.1461, 0.6951, 0.9132], ["O", 0.7708, 0.0982, 0.6898], ["O", 0.6087, 0.9419, 0.8436], ["O", 0.7411, 0.5974, 0.698], ["Ga", 0.9499, 0.0317, 0.8816], ["Ga", 0.6917, 0.3593, 0.8301], ["O", 0.5981, 0.3477, 0.7524], ["Ga", 0.8351, 0.8702, 0.7662], ["O", 0.1762, 0.2188, 0.7402], ["O", 0.9916, 0.3761, 0.7303], ["Sn", 0.3069, 0.2626, 0.8124], ["O", 0.5376, 0.3179, 0.9118], ["Ga", 0.7256, 0.7389, 0.6748], ["O", 0.3173, 0.1492, 0.9608], ["Sn", 0.5545, 0.1681, 0.7789], ["O", 0.8367, 0.165, 0.9626], ["Ga", 0.9759, 0.6697, 0.9393], ["O", 0.5095, 0.5596, 0.9106], ["O", 0.1984, 0.8078, 0.7547], ["Sn", 0.8096, 0.7414, 0.8264], ["Ga", 0.1835, 0.5902, 0.8856], ["O", 0.7417, 0.2404, 0.8084], ["Sn", 0.5711, 0.8077, 0.8779], ["O", 0.1703, 0.9637, 0.7], ["Sn", 0.5407, 0.8389, 0.7982], ["O", 0.3346, 0.6671, 0.963], ["O", 0.8202, 0.6497, 0.9641], ["Sn", 0.1843, 0.6793, 0.6646], ["O", 0.208, 0.0551, 0.8112], ["O", 0.7009, 0.2612, 0.8627], ["O", 0.1684, 0.7584, 0.8572], ["O", 0.5159, 0.5311, 0.7328], ["Ga", 0.3157, 0.8209, 0.9381], ["O", 0.9947, 0.4898, 0.9621], ["O", 0.0096, 0.8443, 0.9201], ["O", 0.016, 0.0112, 0.6374], ["Sn", 0.3944, 0.3098, 0.7391], ["Ga", 0.4382, 0.5106, 0.872], ["O", 0.1655, 0.3292, 0.6394], ["Ga", 0.7058, 0.5552, 0.741], ["O", 0.7427, 0.3321, 0.6938], ["O", 0.837, 0.0031, 0.7422], ["O", 0.8249, 0.1684, 0.6385], ["O", 0.4837, 0.8302, 0.9164], ["O", 0.4932, 0.4967, 0.6422], ["Ga", 0.7973, 0.328, 0.7322], ["O", 0.6177, 0.6608, 0.8541], ["O", 0.4942, 0.5006, 0.964], ["Sn", 0.6444, 0.1571, 0.6667], ["O", 0.8053, 0.5418, 0.915], ["Ga", 0.1531, 0.9277, 0.7802], ["O", 0.8658, 0.5172, 0.7468], ["O", 0.4675, 0.9739, 0.7965], ["O", 0.3361, 0.1791, 0.6398], ["O", 0.409, 0.2747, 0.6969], ["Sn", 0.3221, 0.3284, 0.6642], ["Ga", 0.1024, 0.0471, 0.9329], ["Sn", 0.0227, 0.3273, 0.9371], ["O", 0.2792, 0.4637, 0.694], ["O", 0.5139, 0.0306, 0.7037], ["O", 0.1527, 0.0739, 0.8891], ["O", 0.6423, 0.3328, 0.9626], ["Ga", 0.1208, 0.3257, 0.7168], ["O", 0.071, 0.1776, 0.6895], ["Ga", 0.7496, 0.1358, 0.8416], ["O", 0.3245, 0.9766, 0.9147], ["Sn", 0.8347, 0.5168, 0.6698], ["O", 0.9328, 0.366, 0.9037], ["O", 0.1414, 0.3191, 0.8062], ["Sn", 0.7372, 0.3351, 0.904], ["Sn", 0.1441, 0.883, 0.8862], ["O", 0.9987, 0.003, 0.966], ["O", 0.4834, 0.9852, 0.9635], ["O", 0.0943, 0.5516, 0.7891], ["Sn", 0.6586, 0.9718, 0.7233], ["O", 0.8202, 0.6592, 0.6423], ["O", 0.2506, 0.5474, 0.7476], ["Sn", 0.3153, 0.9439, 0.72], ["O", 0.0092, 0.1488, 0.9178], ["O", 0.2101, 0.4688, 0.9134], ["Ga", 0.3672, 0.5362, 0.9395], ["O", 0.359, 0.0954, 0.7553], ["O", 0.1827, 0.3507, 0.9645], ["Ga", 0.2596, 0.4988, 0.7866], ["O", 0.3692, 0.6441, 0.8701], ["O", 0.7463, 0.6755, 0.774], ["O", 0.0214, 0.9285, 0.7546], ["O", 0.6836, 0.3376, 0.6408], ["O", 0.5233, 0.8154, 0.7523], ["O", 0.9301, 0.1594, 0.8539], ["O", 0.0241, 0.6085, 0.695], ["Ga", 0.6318, 0.4921, 0.9373], ["O", 0.158, 0.8053, 0.9641], ["O", 0.2944, 0.3497, 0.853], ["O", 0.9297, 0.8684, 0.8597]]}, "definitions": "The barrier for holes is the channel's valence edge less the insulator's, and that for electrons is the insulator's conduction edge less the channel's. By our own rule, the glass's valence edge passes over one filled level for every 20 anions, which in oxides usually puts it 0.2 to 0.7 eV under the highest, and with nitrogen can put it further. Its conduction edge passes over up to as many empty levels that are spread over fewer than ten atoms.", "run_times": ["r²SCAN and HSE06 on the channel's crystal (8 atoms): 8 s on 16 vCPUs (Intel Xeon).", "melt, quench and vibrations of the glass with PET-MAD, 6 runs (121 atoms): 1,995 to 3,324 s each on 4 vCPUs (AMD EPYC).", "r²SCAN relaxation of the glass in the DFT code, 6 runs (121 atoms): 168 to 764 s each on 16 vCPUs (AMD EPYC, Intel Xeon).", "levels of the glass in the DFT code, once with HSE06 and twice with dielectric-dependent PBE0, 6 runs (121 atoms): 390 to 684 s each on 16 vCPUs (AMD EPYC, Intel Xeon).", "melt and quench of the insulator on the channel with PET-MAD, 10 runs (290 atoms): 951 to 1,818 s each on 16 vCPUs (AMD EPYC, Intel Xeon).", "r²SCAN relaxation of the stack in the DFT code, 10 runs (386 atoms): 301 to 1,641 s each on 16 vCPUs (AMD EPYC, Intel Xeon)."]}